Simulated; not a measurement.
{"formula": "SrCaMgSbAs", "space_group": "Cmc2_1", "property": "relaxed structure and formation energy", "method": {"name": "r²SCAN+rVV10", "program": "dft", "known_error": "On compounds with a large volume per atom in our tests, it missed measured formation enthalpies by 0.06 eV per atom and volumes by 1.7% on average. Its competing phases and elements may have used any of our builds. Put on one zero, their energies agreed within 0.13 meV per atom in nine of ten, but about one magnetic run in fifty ended in another state."}, "notes": ["A learned potential took the relaxation's first steps, and DFT finished it. No distortion of lower symmetry was looked for, except any that an order of spins or orbitals brings, so the crystal may be unstable against one.", "The values with spin–orbit coupling rest on a further run, with no atom moved. All the others leave it out.", "The hull is built from a list of measured and predicted phases of these elements, in the same method. Most of those were relaxed by a learned potential and then loosely by DFT, which in a few left the potential's cell as it was.", "Our list of phases has no other structure of this formula, so none was compared.", "The gap in r²SCAN+rVV10 is typically 20 to 30% too narrow, by our tests.", "With spin–orbit coupling a gap in r²SCAN+rVV10 is usually too narrow, so it needn't be nearer the real one than the gap without."], "structure": {"cell": {"a": 4.494, "b": 17.094, "c": 7.605}, "sites": [["Sr", "4a", 0, 0.2106, 0], ["Ca", "4a", 0, 0.0344, 0.3557], ["Mg", "4a", 0, 0.4036, 0.1879], ["Sb", "4a", 0, 0.4348, 0.5639], ["As", "4a", 0, 0.1676, 0.5975]], "relaxed_in": "r²SCAN+rVV10", "before_relaxation": {"source": "a calculated one from the Open Quantum Materials Database", "space_group": "Cmc2_1", "cell": {"a": 4.52, "b": 17.249, "c": 7.68}, "sites": [["Sr", "4a", 0, 0.2094, 0], ["Ca", "4a", 0, 0.0345, 0.3596], ["Mg", "4a", 0, 0.4029, 0.1903], ["Sb", "4a", 0, 0.4351, 0.5671], ["As", "4a", 0, 0.1686, 0.5983]]}}, "values": {"formation_energy_eV_per_atom": -1.204, "energy_above_hull_meV_per_atom": 0, "cohesive_energy_eV_per_atom": 3.57, "band_gap_eV": 1.31, "gap_is_direct": false, "least_direct_gap_eV": 1.43, "density_g_per_cm3": 3.96, "volume_Å3_per_atom": 29.21, "magnetic_order": "none", "formation_energy_with_spin_orbit_eV_per_atom": -1.204, "band_gap_with_spin_orbit_eV": 1.17, "least_direct_gap_with_spin_orbit_eV": 1.32, "dimensions_of_bonding": 3, "is_polar": true, "nearest_neighbours_Å": {"Mg–As": 2.65, "Mg–Sb": 2.91, "Ca–As": 2.93, "Sr–As": 3.15}, "neighbours": {"Sr": "3 As at 3.15 Å and 2 Sb at 3.39 Å [SrAs₃, with angles of 91 and 113°]", "Ca": "1 As at 2.93 Å and 4 Sb (2 at 3.20 and 2 at 3.23 Å)", "Mg": "2 As at 2.65 Å and 2 Sb at 2.91 and 2.92 Å [MgAs₂Sb₂ tetrahedron, angles 98 to 116°]", "Sb": "2 Mg at 2.91 and 2.92 Å, 4 Ca (2 at 3.20 and 2 at 3.23 Å) and 2 Sr at 3.39 Å", "As": "2 Mg at 2.65 Å (116° apart), 1 Ca at 2.93 Å and 3 Sr at 3.15 Å"}, "shortest_distances_of_other_pairs_Å": {"Ca–Mg": 3.42, "Sr–Mg": 3.59, "Ca–Ca": 3.98}, "lowest_mixture_of_other_formulas": [{"formula": "SrMg2As2", "space_group": "P-3m1", "share_of_atoms": 0.5, "formation_energy_eV_per_atom": -1.161, "structure_is_from": "the Materials Project"}, {"formula": "SrCa2Sb2", "space_group": "P-3m1", "share_of_atoms": 0.5, "formation_energy_eV_per_atom": -1.244, "structure_is_by_analogy": true}], "energy_above_that_mixture_meV_per_atom": -2}, "notes_on_the_results": {"notes": ["Through its 3 As, Sr shares corners with 6 Sr (Sr–As–Sr 91 to 94°). That count leaves out Ca, Mg and Sb.", "The formation energy is relative to fcc Sr (ferromagnetic in r²SCAN+rVV10, unlike the real metal; the moments lower that metal by about 8 meV per Sr atom), fcc Ca, hcp Mg, rhombohedral Sb and grey As.", "No moments survive from a start with parallel spins.", "The band gap is indirect, from Γ to the zone-boundary point k = (0, 1, 0). The least direct gap lies at the zone-boundary point k = (0, 1, 0). Here k is in the reciprocal axes of the conventional cell."]}, "run_times": {"relaxation_and_ground_state": ["The learned potential PET-MAD, first guess at the structure, which DFT may not use (10 atoms): 11 s on 4 vCPUs (AMD EPYC).", "r²SCAN+rVV10 single point, 3 runs (10 atoms): from 10 s (24 k-points) to 24 s (160 k-points) on 4 vCPUs (AMD EPYC), summing to 56 s.", "r²SCAN+rVV10 relaxation (10 atoms, 45 k-points, 5 steps): 22 s on 4 vCPUs (AMD EPYC).", "r²SCAN+rVV10 single point with band energies (10 atoms, 45 k-points, bands at 62 k-points): 11 s on 16 vCPUs (AMD EPYC).", "r²SCAN+rVV10 single point with band energies (10 atoms, 45 k-points, bands at 8 k-points): 14 s on 4 vCPUs (AMD EPYC).", "r²SCAN+rVV10+SOC single point with band energies, 2 runs (10 atoms, 24 k-points): 14 s (bands at 11 k-points) and 15 s (with a search for the band edges over many further k-points) on 16 vCPUs (AMD EPYC).", "Together these used 18 vCPU-minutes."]}}